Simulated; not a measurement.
{"formula": "BaCa(CO3)2", "space_group": "P2_1/m", "property": "Seebeck coefficient against doping and temperature", "of": {"carriers": "electrons"}, "method": {"name": "Boltzmann equation at a constant relaxation time, on HSE06's bands with spin–orbit coupling, as our own script fitted them to its levels and r²SCAN's", "program": "The DFT code and BoltzTraP2 26.3.1", "known_error": "In our only tests with gaps over 1 eV in r²SCAN, on three oxides and TiCoSb, whose gaps reach 2.2 eV, it fell short of all 14 measured coefficients, typically by a third."}, "notes": ["BoltzTraP2 interpolated the bands from 164 k-points that symmetry leaves distinct, and misses further points near the edges by about 1 meV.", "Each mass is that of one parabolic band with as many electrons and the same conductivity or Seebeck coefficient.", "The values without an axis are for grains of all orientations side by side. In so low a symmetry the axes are the conductivity's principal ones, which are found anew at each doping and temperature.", "While one sign of carrier conducts, the coefficient depends on how the relaxation time changes with energy, and not on its length. The second set of values has scattering in proportion to the density of states, which in doped crystals missed measurements by more, nearly always falling short, and sometimes had the wrong sign.", "The highest power factor is sought among the dopings of 10¹⁷ to 10²¹ per cm³ that give the coefficient the carriers' own sign, and leave the Fermi level within 0.5 eV of the gap.", "Doping only moves the Fermi level in the static crystal's bands, which is crude at 10²¹ per cm³. Phonon drag and polarons are left out, and whether the crystal can be so doped or so heated isn't calculated.", "The remaining notes are on the crystal's structure and ground state.", "The gap in r²SCAN is typically 20 to 30% too narrow, by our tests."], "values": {"net_doping_per_cm3": [1e+18, 1e+19, 1e+20, 1e+21], "seebeck_coefficient_microvolt_per_K": {"300 K": [-628, -430, -238, -77], "600 K": [-709, -511, -314, -127], "900 K": [-752, -553, -356, -163]}, "seebeck_coefficient_with_scattering_by_density_of_states_microvolt_per_K": {"300 K": [-561, -364, -182, -49], "600 K": [-658, -460, -265, -88], "900 K": [-706, -507, -310, -121]}, "seebeck_coefficient_by_axis_microvolt_per_K": {"best conducting": {"300 K": [-635, -438, -246, -85], "600 K": [-720, -522, -325, -137], "900 K": [-761, -562, -365, -171]}, "second": {"300 K": [-618, -420, -228, -65], "600 K": [-694, -495, -298, -111], "900 K": [-738, -539, -342, -151]}, "third": {"300 K": [-626, -428, -233, -73], "600 K": [-701, -502, -305, -118], "900 K": [-743, -545, -347, -154]}}, "conductivity_over_relaxation_time_1e18_per_ohm_m_s": {"300 K": [0.018, 0.18, 1.7, 15], "600 K": [0.015, 0.15, 1.5, 13], "900 K": [0.012, 0.12, 1.2, 11]}, "conductivity_over_relaxation_time_by_axis_1e18_per_ohm_m_s": {"best conducting": {"300 K": [0.027, 0.27, 2.6, 25], "600 K": [0.024, 0.24, 2.4, 22], "900 K": [0.021, 0.21, 2.1, 19]}, "second": {"300 K": [0.018, 0.18, 1.7, 13], "600 K": [0.014, 0.14, 1.3, 11], "900 K": [0.011, 0.11, 1.0, 8.7]}, "third": {"300 K": [0.0082, 0.082, 0.81, 6.3], "600 K": [0.0066, 0.066, 0.65, 5.4], "900 K": [0.0053, 0.053, 0.52, 4.5]}}, "fermi_level_above_the_conduction_band_bottom_eV": {"300 K": [-0.12, -0.06, 0.0, 0.12], "600 K": [-0.3, -0.18, -0.06, 0.09], "900 K": [-0.51, -0.33, -0.15, 0.06]}, "conductivity_mass_in_electron_masses": {"300 K": [1.6, 1.6, 1.6, 1.9], "600 K": [1.9, 1.9, 1.9, 2.2], "900 K": [2.3, 2.3, 2.3, 2.6]}, "seebeck_mass_in_electron_masses": {"300 K": [2.8, 2.8, 2.9, 2.7], "600 K": [2.7, 2.7, 2.6, 2.4], "900 K": [2.5, 2.5, 2.4, 2.3]}, "highest_power_factor_over_relaxation_time_1e10_W_per_m_K2_s": {"300 K": 12, "600 K": 23, "900 K": 29}, "doping_at_that_power_factor_per_cm3": {"300 K": 3e+20, "600 K": 6e+20, "900 K": 8e+20}, "seebeck_coefficient_at_that_power_factor_microvolt_per_K": {"300 K": -150, "600 K": -172, "900 K": -182}, "gap_of_these_bands_eV": 6.72}, "structure": {"cell": {"a": 6.541, "b": 5.249, "c": 8.093, "beta": 106.22}, "sites": [["Ba", "2e", 0.2102, 0.25, 0.3518], ["Ca", "2e", 0.3038, 0.25, 0.8767], ["C", "2e", 0.7478, 0.25, 0.399], ["C", "2e", 0.7531, 0.25, 0.8854], ["O", "2e", 0.6402, 0.25, 0.5086], ["O", "2e", 0.9374, 0.25, 0.8638], ["O", "4f", 0.1923, 0.5382, 0.6538], ["O", "4f", 0.3475, 0.5394, 0.1063]], "relaxed_in": "r²SCAN", "starting_structure": "a calculated one from the Materials Project"}, "ground_state": {"method": "r²SCAN", "program": "dft", "energy_above_hull_meV_per_atom": 0, "magnetic_order": "none"}, "notes_on_the_results": {"notes": ["The bands are r²SCAN's, corrected by a fit to HSE06's own levels at 38 k-points. Near the edges the fit misses a point that is left out of it by about 6 meV, on average.", "The bands have a gap of 6.72 eV, against a gap of 5.40 eV in r²SCAN with spin–orbit coupling.", "Within 0.3 eV of their bottom, the conduction bands have minima at the zone-boundary point k = (0.5, 0, −0.5) (one valley), at the zone-boundary point k = (0, 0, 0.5) (one valley, 0.01 eV higher) and at a point near k = (0.15, 0, −0.52) (2 valleys, 0.10 eV higher). Here k is in the reciprocal axes of the conventional cell. Valleys with a barrier of under 15 meV between them count as one.", "The remaining notes are on the crystal's structure and ground state.", "The crystal's relaxation began in space group P2_1 with 20 atoms in the primitive cell, and ended within 0.03 Å of the higher symmetry of space group P2_1/m."]}, "run_times": {"this_property": ["r²SCAN+SOC single point with band energies, 5 runs (20 atoms, 36 k-points): from 14 s (bands at 8 k-points) to 42 s (bands at 71 k-points) on 16 vCPUs (AMD EPYC), summing to 2.2 min.", "Gaussian-process model of a hybrid's correction to the bands, 3 runs: 1 s each on 4 vCPUs (AMD EPYC), summing to 3 s.", "HSE06+SOC single point with band energies, 2 runs (20 atoms, 18 k-points, light settings): 2.0 min (bands at 12 k-points) and 2.6 min (bands at 18 k-points) on 16 vCPUs (AMD EPYC).", "BoltzTraP2, band interpolation and Boltzmann transport (20 atoms, 10 bands, 164 irreducible k-points): 4 s on 4 vCPUs (AMD EPYC).", "BoltzTraP2, band interpolation and search for valleys (20 atoms, 10 bands, 164 irreducible k-points): 2 s on 4 vCPUs (AMD EPYC).", "Together these used 1.8 vCPU-hours."]}}